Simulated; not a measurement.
{"formula": "FeF4", "space_group": "P2_12_12_1", "property": "Bader charges", "method": {"name": "r²SCAN+U (U = 2.5 eV on Fe), with Bader's analysis of the density", "program": "our DFT code", "known_error": "In our tests on over 100 crystals, our DFT code's and VASP's mean charges of an element differed by 0.01 e in the median, and by about 0.3 e at most, in perchlorates, where our DFT code's match a calculation with all the electrons."}, "notes": ["Sites are numbered by element in the order of the structure's list, and are given only where an element's atoms differ by 0.05 e or more.", "A Bader charge is not an oxidation state: in a salt it's usually smaller, and in an alloy it also counts how the atoms share the space.", "Our own script averages the atoms' charges, and gives any maximum of the density on a bond between two like atoms of a non-metal or metalloid to those atoms.", "The remaining notes are on the crystal's structure and ground state.", "In our tests on five chlorides and bromides, the gap in r²SCAN with a U was up to 1.5 eV too narrow. We have tested no fluoride, whose gap may be several eV too narrow.", "r²SCAN+U can choose the wrong magnetic order, or give one to a crystal that really has none."], "caution": "The crystal's structure or ground state is in some doubt; see the notes after the results.", "values": {"mean_charges_e": {"Fe": 2.24, "F": -0.56}, "charges_of_unlike_sites_e": {"F1": -0.48, "F2": -0.64, "F3": -0.64, "F4": -0.48}, "mean_basin_volumes_Å3": {"Fe": 6.5, "F": 13.7}}, "structure": {"cell": {"a": 5.037, "b": 5.341, "c": 9.136}, "sites": [["Fe", "4a", 0.1577, 0.1281, 0.1305], ["F", "4a", 0.0672, 0.8835, 0.7406], ["F", "4a", 0.049, 0.4129, 0.2239], ["F", "4a", 0.1411, 0.6551, 0.4829], ["F", "4a", 0.2504, 0.1363, 0.5371]], "relaxed_in": "r²SCAN+U (U = 2.5 eV on Fe)", "starting_structure": "a calculated one from the Open Quantum Materials Database"}, "ground_state": {"method": "r²SCAN+U", "program": "our DFT code", "energy_above_hull_meV_per_atom": 39, "magnetic_order": "ferromagnetic"}, "notes_on_the_results": {"notes": ["The remaining notes are on the crystal's structure and ground state.", "The crystal's relaxation moved far from the starting structure.", "Another structure of this formula, one built by analogy with a form of RuF₄, in space group P2_1/c, lies 9 meV per atom below the crystal."]}, "run_times": {"this_property": ["Our DFT code, r²SCAN+U single point with Bader charges (20 atoms, 160 k-points, spin-polarised): 54 s on 16 vCPUs (AMD EPYC)."]}}